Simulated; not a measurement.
{"material": "amorphous Ge₁₁Te₇₁Se₁₈", "nominal_atomic_percent": {"Ge": 11.0, "Se": 18.0, "Te": 71.0}, "how_its_cells_were_made": "A learned potential (a NEP) cooled 6 melts of about 100 atoms (starting temperature 1200 K) at 0.7 K/ps, under 0.3 GPa, and another, PET-MAD, annealed them. VASP, in r²SCAN+rVV10 without spin, then relaxed each glass's atoms and volume at 0 K. The melts were cooled under a load, which was chosen to bring six trial glasses near their measured densities. So fast a quench leaves more disorder than a real glass has, and the composition may really crystallise or unmix.", "cell": "Number 3 of 6. One cell's values scatter about the glass's.", "atoms_in_the_cell": {"Ge": 11, "Se": 18, "Te": 71}, "structure": {"method": "A learned potential's quench, last relaxed in r²SCAN+rVV10 by our DFT code.", "cubic_cell_side_angstrom": 15.184, "positions_angstrom": {"Ge": [[3.81, 12.55, 14.8], [3.22, 0.65, 12.87], [3.47, 6.12, 3.11], [4.14, 12.53, 11.41], [13.46, 10.5, 6.01], [6.94, 7.54, 1.68], [14.45, 2.1, 4.84], [0.99, 12.02, 7.51], [10.4, 9.07, 0.99], [13.84, 2.73, 8.62], [2.07, 1.48, 3.74]], "Se": [[1.34, 3.09, 5.38], [4.45, 14.86, 14.7], [2.32, 13.94, 7.21], [14.94, 10.47, 4.13], [2.51, 11.94, 1.55], [14.0, 4.99, 7.97], [13.36, 11.2, 12.36], [13.21, 11.72, 9.98], [4.03, 2.87, 12.95], [3.57, 10.74, 9.96], [12.18, 2.1, 10.16], [0.2, 14.84, 9.94], [1.26, 6.15, 2.18], [2.35, 12.23, 12.98], [13.22, 1.36, 6.74], [13.94, 12.63, 6.96], [3.23, 6.3, 5.43], [11.13, 10.51, 5.57]], "Te": [[1.82, 10.14, 5.78], [5.89, 12.21, 2.85], [8.0, 6.83, 14.56], [8.25, 2.21, 15.01], [10.87, 8.68, 10.57], [10.42, 13.96, 6.46], [9.67, 7.07, 4.23], [15.06, 8.9, 14.8], [7.52, 12.6, 5.21], [8.96, 2.23, 8.41], [10.25, 1.38, 5.52], [5.93, 12.53, 7.37], [12.65, 13.37, 13.46], [11.62, 1.39, 2.14], [1.61, 6.84, 10.74], [7.19, 5.42, 3.28], [2.28, 8.52, 13.53], [9.36, 3.28, 2.19], [12.77, 14.59, 10.02], [10.07, 12.67, 9.96], [6.47, 1.61, 7.13], [3.17, 6.13, 14.73], [12.26, 10.75, 1.48], [10.44, 3.32, 13.76], [0.54, 0.61, 12.98], [13.28, 3.71, 3.08], [11.4, 8.0, 7.89], [1.59, 4.18, 13.42], [10.12, 4.86, 8.07], [8.4, 9.51, 2.65], [14.11, 8.51, 7.56], [14.42, 5.62, 14.55], [4.41, 4.57, 9.78], [11.31, 12.6, 4.08], [4.42, 8.27, 1.84], [4.76, 4.08, 2.15], [4.38, 0.43, 4.43], [5.51, 6.02, 11.96], [7.7, 14.13, 10.03], [6.03, 8.94, 5.03], [9.91, 6.2, 11.3], [4.84, 9.87, 7.34], [9.58, 13.06, 0.98], [5.74, 10.83, 14.63], [0.08, 14.96, 3.9], [9.89, 12.87, 13.26], [8.25, 8.11, 6.5], [6.17, 5.87, 8.01], [1.92, 2.47, 1.32], [7.25, 14.32, 1.65], [6.61, 12.06, 12.22], [13.33, 8.1, 2.92], [3.99, 14.96, 10.53], [1.38, 5.09, 8.46], [7.38, 7.41, 10.53], [3.22, 13.16, 4.89], [13.17, 5.24, 12.12], [0.34, 0.25, 0.55], [8.73, 0.75, 12.02], [11.32, 6.63, 1.43], [11.08, 4.75, 5.47], [4.7, 4.25, 6.2], [14.87, 6.0, 4.24], [9.13, 9.26, 13.89], [12.54, 1.67, 14.69], [0.24, 11.64, 0.45], [7.66, 2.99, 10.8], [0.91, 11.15, 9.96], [14.18, 7.56, 10.96], [7.68, 2.0, 4.58], [1.04, 2.15, 9.46]]}}, "density": {"method": "The volume that VASP's r²SCAN+rVV10 gave after the learned potential's quench.", "known_error": "It was about 4% under the measured density in 32 chalcogenide glasses and films.", "g_per_cm3": 5.35}, "thermal_conductivity": {"method": "Calculated by the harmonic theory of Allen and Feldman, in r²SCAN+rVV10 without spin, by our plane-wave PAW DFT code. That relaxed the cell's atoms again at its volume, to 0.003 eV/Å, and found its force constants by perturbation theory, at 300 eV and Γ. They were interpolated to 4×4×4 wavevectors. The long-ranged forces of the Born charges are left out in this cell, where the filled and empty levels at that k-point, which may be a defect's, lie within 0.5 eV, and the levels there are smeared by 0.05 eV. A mode's diffusivity sums its couplings to the others by the heat flux, and we gave that sum's delta function a Gaussian's standard deviation of 0.27 meV, which is four spacings of the lower half of the modes. The modes have Bose–Einstein statistics, and the structure is frozen at every temperature. Anharmonicity, the long free paths of sound waves, any electrons' heat and a film's interfaces are left out.", "known_error": "It usually reads low, and it failed its check on changes. For about 35 chalcogenide glasses and films at room temperature, it gave a median of about 0.75 of the measured value, and 0.6 to 1.15 for eight in ten. Most bulk selenides read about 0.7, as did Ge₂Sb₂Te₅, the best-measured film, while one laboratory's films and two Te-rich glasses mostly read high. It followed the changes among bulk Ge–Ga–Se glasses, but among like tellurides it did worse than assuming none. Other temperatures are unchecked, and many such glasses soften or crystallise below 600 K.", "at_300_k_w_per_m_k": 0.125, "along_x_y_and_z_at_300_k_w_per_m_k": [0.135, 0.108, 0.131], "by_temperature_w_per_m_k": {"100 K": 0.118, "150 K": 0.122, "200 K": 0.124, "250 K": 0.124, "300 K": 0.125, "400 K": 0.125, "500 K": 0.125, "600 K": 0.125}}, "run_times": ["r²SCAN+rVV10 relaxation, perturbation theory and Allen–Feldman sums in our DFT code (100 atoms): 3,140 s on 16 vCPUs (AMD EPYC)."]}